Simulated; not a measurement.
{"material": "amorphous SiO₂/largely crystalline HfO₂ with an oxide layer of Nd", "family": "dipole layers between amorphous silica and largely crystalline hafnia", "design": {"dopant": "Nd", "codopant": null, "share": 50}, "added_cations_1e14_per_cm2": {"Nd": 7.26}, "method": "Learned potentials made this structure. NEP89 quenched the two films, and PET-MAD relaxed them, and then, with every mass set to 25 u, melted the middle of the stack at 5000 K, held it at 3200 K for 4.5 ps, cooled it to 1400 K in 9 ps and then to 100 K, and relaxed it. r²SCAN in our DFT code at 500 eV (PAW, Γ point, dipole correction) then relaxed it for up to 12 steps, towards 0.12 eV/Å. Atoms tagged 0 stayed where the potentials put them, and those tagged 2 moved as one body. The undoped stacks' and crystalline oxides' values were calculated beforehand in our DFT code, with the same PAW files. A threshold shift is the vacuum step of a blank, which is the same stack with a layer of HfO₂, less this stack's. The learned potential is poor for open 4f shells, so it melted La in place of Nd, and only the DFT relaxation tells the two apart. There Nd is trivalent, with its 4f electrons held in the core, so their levels are left out of the gap.", "check_against_measurements": "This method missed its check: for six elements, differences between mean shifts were 0.32 V off, where 0.25 was allowed and predicting no change gives 0.44. That supports a large change's direction, and not its size. The other quantities are unchecked. No measured shift was compared for Nd.", "limits": "There is no silicon channel, gate metal or fixed charge, and the layer was put at the interface by hand. The potentials have no explicit long-range electrostatics. PET-MAD's energies favour large dipoles more than r²SCAN's do, so it probably exaggerates differences between layers. The slab's free faces can set its gap. The melt's height is fixed by an assumed volume for each oxide, which the added thickness mostly repeats.", "note": "This is one small glass. Its step scatters from glass to glass by 0.6 to 1.2 V, depending on the layer, so only the mean of many is a prediction. A state's shares are as our DFT code divides it among the atoms, and another division would give other shares.", "caution": "Some of these results are doubtful; see the notes after them.", "zero_of_the_shifts": "The blank only adds HfO₂ to HfO₂, which should shift nothing, yet its vacuum step lies 0.26 ± 0.05 V from that of the stack with no layer, for an unknown cause. So the zero of these shifts is unsure by about that much, and those from the blank were mostly more negative than the measured ones.", "threshold_shift_of_all_cells_V": {"mean": -0.508, "standard_error": 0.069, "cells": 127, "mean_from_the_stack_with_no_layer": -0.242}, "r2SCAN": {"vacuum_step_hafnia_less_silica_eV": -0.202, "slab_gap_eV": 4.31, "highest_filled_state_shares": {"O": 0.95, "Si": 0.0, "Hf": 0.05, "Nd": 0.0}, "lowest_empty_state_shares": {"O": 0.64, "Si": 0.13, "Hf": 0.06, "Nd": 0.16}, "threshold_shift_V": -1.722, "largest_force_left_eV_per_angstrom": 0.074, "dopants": {"Nd": {"effective_coordination_number": 5.6, "oxygen_bond_angstrom": 2.397, "share_of_its_oxygens_on_Si": 0.49, "share_of_its_oxygens_on_Hf": 0.63}}, "Si_O_Si_bridges": 41, "oxygens_on_one_Si": 14, "O_O_bonds": 0}, "structure_from_the_learned_potentials": {"cell_angstrom": [10.5, 10.5, 29.0], "elements": "O O O O O Si O Si O O O O Si O Si O Si O Si O O O O Si O Si Si Si O Si O O O Si O Si Si O Si Si O O Si O O Si O Si O O O O O O O Si Si O O O O Si O O O O O O Si O O Si O O O O Hf O Hf Hf Hf Hf O O O O O O O Hf O O O O O O Hf O Hf Hf O O O O O O Hf O O O O Hf O Hf O O O Hf O Hf O O O O Hf O O O O O Hf Hf Hf O O Hf Hf O O Hf O Hf Hf Hf O Nd O Nd O Nd O O O O Nd Nd O O Nd O O Nd O Nd", "tags": "11101000101010011001111111101001000111111101001000110011101000000100001011211122222121222121112122121111212211212121222222112212221211111211211211111111111111111111", "positions_angstrom": [[4.95, 2.175, 10.102], [2.425, 7.599, 9.758], [8.284, 5.966, 12.628], [7.817, 4.798, 7.955], [0.14, 3.874, 12.124], [1.522, 1.25, 6.204], [5.402, 3.393, 7.698], [4.64, 0.647, 6.335], [4.158, 1.817, 14.692], [2.52, 8.545, 5.384], [4.191, 4.746, 9.705], [1.077, 5.396, 6.685], [5.6, 0.842, 9.432], [9.558, 6.74, 7.916], [8.636, 4.002, 6.799], [9.553, 0.929, 9.175], [2.152, 6.662, 11.056], [3.071, 0.876, 6.09], [10.462, 2.067, 8.558], [1.142, 7.136, 12.217], [8.843, 2.026, 11.608], [6.058, 5.191, 11.525], [5.72, 1.755, 12.621], [0.351, 4.266, 10.544], [3.277, 1.11, 11.775], [9.552, 8.632, 15.478], [3.543, 10.15, 11.006], [1.106, 8.886, 6.102], [6.412, 7.723, 11.961], [4.436, 5.568, 5.703], [0.708, 10.421, 5.641], [0.655, 2.881, 9.773], [4.964, 9.688, 5.702], [10.241, 6.297, 6.497], [1.336, 2.779, 5.599], [5.706, 2.111, 14.268], [4.495, 5.014, 11.253], [7.169, 0.848, 9.81], [4.485, 2.212, 11.655], [8.662, 0.833, 10.496], [3.607, 6.269, 11.761], [9.576, 4.946, 9.867], [2.011, 4.146, 6.231], [1.61, 5.248, 10.458], [1.316, 8.785, 7.728], [4.153, 4.334, 8.183], [0.469, 1.368, 13.147], [5.995, 3.208, 6.174], [0.04, 7.7, 5.719], [4.352, 5.691, 7.324], [7.687, 6.617, 9.94], [6.853, 1.152, 14.847], [7.597, 3.036, 6.068], [9.241, 5.176, 5.829], [2.76, 10.115, 9.565], [9.865, 2.554, 12.823], [7.209, 6.394, 11.515], [9.753, 3.099, 7.54], [8.73, 9.912, 16.07], [5.626, 4.54, 5.309], [3.855, 8.33, 7.623], [4.02, 8.399, 5.993], [4.667, 7.1, 5.257], [5.421, 1.825, 5.57], [1.115, 1.322, 7.749], [5.112, 10.149, 10.496], [2.792, 3.655, 7.584], [5.012, 0.698, 7.92], [2.661, 8.774, 8.645], [3.067, 4.83, 5.189], [3.985, 3.68, 12.063], [8.626, 5.834, 8.885], [3.533, 0.336, 18.133], [2.228, 9.915, 14.506], [1.934, 2.035, 23.81], [5.299, 0.392, 20.115], [3.569, 9.542, 19.696], [5.356, 5.667, 20.223], [7.183, 8.432, 23.383], [1.932, 5.846, 22.287], [0.183, 8.433, 23.385], [0.183, 3.182, 23.385], [7.183, 6.959, 21.995], [0.061, 2.86, 18.316], [0.182, 9.684, 21.8], [9.327, 8.104, 18.922], [0.184, 1.711, 21.995], [5.434, 7.287, 23.809], [0.184, 4.434, 21.802], [5.108, 7.112, 17.512], [8.931, 9.726, 23.756], [1.856, 1.233, 16.366], [2.028, 3.181, 19.88], [0.496, 0.122, 17.998], [8.932, 2.035, 23.808], [8.906, 5.208, 19.888], [3.684, 8.432, 23.386], [7.182, 1.71, 21.994], [6.749, 9.905, 16.056], [5.432, 5.846, 22.287], [8.757, 4.65, 16.447], [5.276, 3.183, 20.02], [5.273, 6.294, 15.565], [1.753, 3.466, 14.716], [1.932, 7.286, 23.811], [1.984, 8.677, 18.78], [5.432, 0.597, 22.284], [8.933, 7.285, 23.81], [6.961, 5.946, 18.163], [4.962, 8.241, 19.229], [3.681, 4.432, 21.804], [0.137, 9.53, 19.606], [7.182, 9.683, 21.799], [3.652, 4.478, 19.651], [3.681, 9.682, 21.801], [6.731, 8.33, 17.21], [1.93, 9.727, 23.759], [1.932, 0.597, 22.285], [0.183, 6.96, 21.996], [8.933, 0.597, 22.284], [5.433, 2.036, 23.81], [5.432, 4.478, 23.761], [3.745, 8.44, 16.546], [7.01, 3.022, 18.217], [7.183, 3.182, 23.385], [3.683, 1.71, 21.996], [3.922, 5.53, 17.91], [3.682, 6.958, 21.999], [7.18, 4.433, 21.802], [1.93, 4.477, 23.762], [6.905, 4.511, 19.628], [8.933, 5.846, 22.286], [5.269, 1.785, 18.611], [5.923, 3.641, 14.69], [8.933, 7.169, 15.876], [2.056, 9.607, 16.799], [1.813, 1.73, 18.491], [8.932, 4.475, 23.758], [1.867, 0.42, 20.182], [2.173, 1.497, 14.482], [5.433, 9.728, 23.758], [0.416, 4.489, 19.605], [8.996, 6.357, 17.821], [3.683, 3.181, 23.386], [9.377, 8.796, 13.86], [7.022, 9.701, 12.612], [1.996, 5.67, 20.195], [3.743, 4.377, 15.83], [3.653, 2.905, 17.941], [0.605, 9.422, 12.555], [9.028, 0.164, 20.119], [9.219, 3.162, 14.15], [5.87, 9.098, 14.442], [0.296, 5.639, 18.003], [0.494, 5.329, 14.299], [3.813, 7.88, 14.2], [2.472, 6.073, 14.79], [9.006, 9.98, 11.283], [8.825, 2.441, 16.815], [0.566, 8.541, 16.003], [6.567, 0.529, 17.669], [7.373, 5.474, 14.766], [3.117, 9.05, 12.037], [7.199, 9.303, 19.436]]}, "structure_after_r2SCAN": {"cell_angstrom": [10.5, 10.5, 29.0], "elements": "O O O O O Si O Si O O O O Si O Si O Si O Si O O O O Si O Si Si Si O Si O O O Si O Si Si O Si Si O O Si O O Si O Si O O O O O O O Si Si O O O O Si O O O O O O Si O O Si O O O O Hf O Hf Hf Hf Hf O O O O O O O Hf O O O O O O Hf O Hf Hf O O O O O O Hf O O O O Hf O Hf O O O Hf O Hf O O O O Hf O O O O O Hf Hf Hf O O Hf Hf O O Hf O Hf Hf Hf O Nd O Nd O Nd O O O O Nd Nd O O Nd O O Nd O Nd", "tags": "11101000101010011001111111101001000111111101001000110011101000000100001011211122222121222121112122121111212211212121222222112212221211111211211211111111111111111111", "positions_angstrom": [[4.832, 2.218, 10.046], [2.433, 7.558, 9.693], [8.203, 5.943, 12.656], [7.817, 4.798, 7.955], [-0.102, 3.831, 12.096], [1.522, 1.25, 6.204], [5.402, 3.393, 7.698], [4.64, 0.647, 6.335], [3.789, 1.923, 14.61], [2.52, 8.545, 5.384], [4.185, 4.826, 9.686], [1.077, 5.396, 6.685], [5.464, 0.84, 9.455], [9.558, 6.74, 7.916], [8.636, 4.002, 6.799], [9.447, 0.96, 9.081], [2.018, 6.718, 11.014], [3.071, 0.876, 6.09], [10.462, 2.067, 8.558], [0.921, 7.27, 12.032], [8.618, 2.008, 11.45], [5.946, 5.246, 11.609], [5.452, 1.816, 12.572], [0.297, 4.242, 10.564], [3.028, 1.238, 11.669], [8.799, 8.786, 15.241], [3.27, 10.242, 10.982], [1.106, 8.886, 6.102], [6.375, 7.728, 11.901], [4.436, 5.568, 5.703], [0.708, 10.421, 5.641], [0.634, 2.857, 9.796], [4.964, 9.688, 5.702], [10.241, 6.297, 6.497], [1.336, 2.779, 5.599], [5.333, 2.226, 14.193], [4.386, 5.11, 11.25], [7.023, 0.728, 9.794], [4.27, 2.294, 11.563], [8.552, 0.764, 10.389], [3.478, 6.359, 11.769], [9.567, 4.936, 9.836], [2.011, 4.146, 6.231], [1.554, 5.229, 10.52], [1.316, 8.785, 7.728], [4.153, 4.334, 8.183], [0.244, 1.244, 12.848], [5.995, 3.208, 6.174], [0.04, 7.7, 5.719], [4.352, 5.691, 7.324], [7.658, 6.577, 9.935], [6.448, 1.272, 14.839], [7.597, 3.036, 6.068], [9.241, 5.176, 5.829], [2.671, 10.165, 9.466], [9.639, 2.446, 12.669], [7.169, 6.404, 11.503], [9.753, 3.099, 7.54], [8.035, 9.972, 16.021], [5.626, 4.54, 5.309], [3.855, 8.33, 7.623], [4.02, 8.399, 5.993], [4.667, 7.1, 5.257], [5.421, 1.825, 5.57], [1.115, 1.322, 7.749], [4.888, 10.216, 10.553], [2.792, 3.655, 7.584], [5.012, 0.698, 7.92], [2.661, 8.774, 8.645], [3.067, 4.83, 5.189], [3.803, 3.768, 11.989], [8.626, 5.834, 8.885], [2.745, 0.35, 17.772], [1.912, 9.933, 14.34], [1.105, 2.054, 23.408], [4.482, 0.431, 19.751], [2.788, 9.549, 19.334], [4.562, 5.691, 19.777], [6.355, 8.452, 22.981], [1.104, 5.866, 21.886], [-0.645, 8.453, 22.984], [-0.645, 3.201, 22.983], [6.355, 6.979, 21.593], [-0.723, 2.89, 17.877], [-0.646, 9.703, 21.399], [8.508, 8.148, 18.621], [-0.644, 1.73, 21.594], [4.606, 7.307, 23.407], [-0.645, 4.453, 21.401], [4.401, 7.109, 17.296], [8.103, 9.746, 23.354], [1.165, 1.227, 16.003], [1.213, 3.187, 19.494], [-0.231, 0.107, 17.585], [8.104, 2.054, 23.407], [8.089, 5.221, 19.489], [2.856, 8.452, 22.984], [6.354, 1.729, 21.593], [6.045, 9.882, 15.803], [4.604, 5.865, 21.885], [8.187, 4.762, 15.914], [4.462, 3.198, 19.637], [4.609, 6.401, 15.256], [1.325, 3.424, 14.481], [1.104, 7.305, 23.41], [1.21, 8.673, 18.432], [4.604, 0.616, 21.883], [8.105, 7.305, 23.409], [6.198, 5.834, 17.689], [4.252, 8.293, 18.945], [2.853, 4.451, 21.402], [-0.654, 9.585, 19.225], [6.354, 9.702, 21.397], [2.828, 4.49, 19.248], [2.853, 9.702, 21.4], [6.077, 8.285, 16.939], [1.102, 9.747, 23.358], [1.104, 0.616, 21.884], [-0.645, 6.98, 21.594], [8.105, 0.617, 21.882], [4.604, 2.056, 23.408], [4.604, 4.497, 23.36], [3.106, 8.451, 16.327], [6.206, 2.992, 17.809], [6.354, 3.201, 22.984], [2.855, 1.729, 21.594], [3.14, 5.559, 17.526], [2.854, 6.978, 21.597], [6.352, 4.452, 21.4], [1.102, 4.496, 23.36], [6.092, 4.477, 19.228], [8.105, 5.866, 21.884], [4.438, 1.805, 18.227], [5.537, 3.769, 14.548], [8.289, 7.301, 15.641], [1.404, 9.648, 16.459], [1.005, 1.762, 18.083], [8.104, 4.495, 23.357], [1.058, 0.443, 19.786], [1.828, 1.52, 14.23], [4.605, 9.747, 23.357], [-0.393, 4.486, 19.219], [8.207, 6.428, 17.553], [2.855, 3.201, 22.985], [8.482, 9.044, 13.666], [6.674, 9.81, 12.404], [1.18, 5.673, 19.791], [3.178, 4.464, 15.494], [2.842, 2.951, 17.548], [0.123, 9.297, 12.768], [8.244, 0.238, 19.71], [8.972, 2.887, 14.041], [5.252, 9.254, 14.096], [-0.501, 5.689, 17.654], [-0.215, 5.144, 14.329], [3.214, 7.887, 14.034], [1.788, 6.098, 14.621], [8.865, 9.931, 11.192], [8.052, 2.538, 16.346], [-0.092, 8.764, 15.322], [5.666, 0.445, 17.384], [6.697, 5.766, 14.536], [2.758, 9.147, 11.955], [6.409, 9.43, 19.075]]}, "notes_on_the_results": {"known_limit": "Where our DFT code holds a lanthanide's 4f shell in the core, it uses pslibrary's PAW files with an added f projector. That projector was set by agreement with VASP, so a repeat in VASP isn't wholly independent. "}, "run_times": ["melt and quench of 2 cells with the learned potential PET-MAD, 64 runs (164 atoms): 2,869 to 5,592 s each on 4 vCPUs (AMD EPYC, Intel Xeon).", "r²SCAN relaxation in our DFT code, 127 runs (164 atoms): 146 to 1,504 s each on 16 vCPUs (AMD EPYC, Intel Xeon).", "HSE06 single point in our DFT code, 4 runs (164 atoms): 504 to 680 s each on 16 vCPUs (AMD EPYC, Intel Xeon)."]}